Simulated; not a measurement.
{"material": "amorphous HfAl₂O₅", "defect": "Ti in place of Al", "method": "These results are calculated by density functional theory, in the hybrid HSE06 unless a key names another functional. The film is modelled by 6 periodic cells, with no surface, which were chosen from 8 for a low energy and a wide gap. First the learned potential PET-MAD-S 1.6 quenched them from the melt at about 70 K/ps, with springs to keep hot anions from pairing. r²SCAN then aged each by keeping whichever of over 100 local disturbances lowered it, and r²SCAN+rVV10 relaxed it to zero stress. Plain r²SCAN then relaxed its atoms once more. Each site is a random Al atom of a cell. The film only relaxes about the defect, and isn't melted or annealed with it, so an impurity that was there during growth may be bonded otherwise. Our plane-wave PAW DFT code relaxed each charge at fixed volume and spin, first in r²SCAN (500 eV) from distorted starts and from the neighbouring charges' structures, and then in HSE06 (450 eV) from the best of those, at the k-point (¼, ¼, ¼), with Γ too for the band edges. Spin–orbit coupling and zero-point motion are left out. Charged cells have Kumagai and Oba's correction, and vertical levels that of Gake et al., both in our own code, with the film's dielectric constants from perturbation theory in r²SCAN, at Γ in one to three of its cells.", "known_error": "In our tests, mostly on vacancies, H and main-group guests in oxides and nitrides, a site's thermodynamic level in HSE06 moved by 0.05 eV in VASP at the same structures (root mean square), by 0.2 in a cell four times as large, and by 0.2 with 60% more starts, which moved a mean of six sites by 0.1. Most hardly moved, and a few by 1 eV or more. Those starts moved HSE06's vertical levels by 0.4 eV, and formation energies in both HSE06 and r²SCAN by 0.2, apart from two sites in Si₃N₄. Where we compared them, HSE06's gaps of such cells lay from about 1.5 eV under measured ones (SiO₂ and AlN) to about 1 over (Nb₂O₅), so whether a level near an edge is in a real film's gap isn't settled.", "check_against_measurements": "In HSE06, eleven vertical levels in amorphous oxides were 0.9 eV from measured absorption, photoemission and detrapping energies (root mean square), which misses our bar of 0.6, though an absorption also has the attraction that these leave out. The error in a change was 1.2 eV, against 2.1 for predicting none. HSE06's thermodynamic levels in two silicate glasses failed against redox potentials in melts: under 80% of pairs were in order, and changes were worse than predicting none. A melt compensates each charge and these cells don't, and the errors follow the defect's charge, by about 1 eV for each unit.", "definitions": "A level is the Fermi level at which two relaxed charges are equal in energy, whatever barrier lies between them. A vertical level keeps the atoms of its first charge, and has no attraction between electron and hole. Each method's edges are its own highest filled and lowest empty levels of the same cell with nothing added. They can be tail states, and they and the film's own traps can lie on the miscoordinated atoms that a fast quench leaves. U is the level at which a charge gains an electron less that at which it loses one. It is given only at sites where every carrier is on or beside the defect, and the spin on the Ti changes in both steps with no bond between anions made or broken, so its mean needn't be the difference of the mean levels. A carrier counts as spread if under about half of it lies in a sphere of 15 atoms' volume. So small a cell can't hold a shallow, hydrogen-like state. A state with no unpaired electron is spin-restricted. Each method has its own state of each charge, which is the lowest that it found, except that one with a spread carrier has to be 0.7 eV lower to count, and one with a carrier trapped elsewhere 0.5 eV. Charges that weren't tried can be lower, as the film itself can trap further carriers. A bond is any contact within 0.45 Å of the covalent radii's sum that no third atom bridges at over 80°. Formation energies have the Fermi level at the method's own valence edge, and exchange atoms with ω-Ti and fcc Al. They leave out what the glass itself gained, where undoing the defect shows a gain. If the Ti held all the change, its formal valence would be the charge plus 3. An atom's spin or share is that in its Voronoi cell.", "charges_tried": ["+1", "0", "−1"], "site": "1 of 6", "place_angstrom": [3.54, 5.79, 11.49], "bonds_of_the_Al_that_was_there_in_r2scan": "O at 1.80, O at 1.84, O at 1.90, O at 1.91, O at 1.96 Å", "the_host_cells_atoms_by_number_of_bonds_in_r2scan": {"Al": {"4": 7, "5": 19, "6": 2}, "Hf": {"5": 1, "6": 4, "7": 8, "8": 1}, "O": {"2": 2, "3": 48, "4": 20}}, "structure_before_relaxing_made_from_the_r2scan_host": {"lattice_angstrom": [[10.701, 0.429, -0.087], [0.432, 10.55, 0.058], [-0.091, 0.06, 11.03]], "positions_angstrom": {"Al1": [8.18, 1.33, 3.96], "Al2": [1.84, 8.14, 5.42], "Al3": [6.03, 7.65, 1.26], "Al4": [7.5, 6.1, 3.25], "Al5": [4.05, 1.26, 1.24], "Al6": [1.04, 1.0, 4.58], "Al7": [5.02, 3.07, 10.17], "Al8": [5.67, 1.06, 7.17], "Al9": [9.41, 4.62, 0.32], "Al10": [4.93, 4.91, 3.36], "Al11": [7.87, 7.43, 9.69], "Al12": [9.04, 1.75, 6.68], "Al13": [6.92, 3.25, 7.72], "Al14": [5.75, 8.58, 8.24], "Al15": [3.57, 0.97, 8.9], "Al16": [7.53, 7.32, 6.59], "Al17": [1.52, 2.68, 6.97], "Al18": [4.56, 9.72, 5.93], "Al19": [3.55, 9.8, 3.42], "Al20": [8.38, 9.15, 2.15], "Al21": [6.75, 5.09, 10.49], "Al22": [5.56, 7.41, 4.66], "Al23": [1.27, 4.99, 5.55], "Al24": [7.17, 3.0, 2.05], "Al25": [10.53, 2.21, 2.16], "Al26": [9.54, 9.46, 4.95], "Al27": [5.02, 1.67, 4.08], "Hf28": [1.59, 10.29, 7.63], "Hf29": [3.28, 8.94, -0.15], "Hf30": [6.68, 10.73, 10.71], "Hf31": [8.6, 4.65, 5.59], "Hf32": [10.26, 10.85, 10.45], "Hf33": [10.01, 4.77, 8.39], "Hf34": [0.98, 8.99, 2.26], "Hf35": [10.34, 6.63, 2.71], "Hf36": [1.98, 3.88, 2.41], "Hf37": [4.54, 4.37, 6.23], "Hf38": [2.85, 7.07, 8.22], "Hf39": [10.35, 7.93, 7.48], "Hf40": [1.39, 2.87, 10.62], "Hf41": [0.49, 6.99, 10.68], "O42": [7.77, 4.12, 0.75], "O43": [2.21, -0.12, 9.38], "O44": [5.91, 6.91, 2.87], "O45": [2.28, 8.47, 3.8], "O46": [3.92, 5.57, 7.66], "O47": [8.78, 2.19, 2.43], "O48": [4.36, 7.45, 0.81], "O49": [1.09, 3.23, 8.57], "O50": [11.25, 6.41, 8.71], "O51": [6.91, 9.18, 9.52], "O52": [6.84, 9.27, 1.28], "O53": [7.34, 1.5, 7.35], "O54": [7.25, 6.62, 4.98], "O55": [9.96, 6.26, 0.68], "O56": [0.4, 1.39, 6.24], "O57": [4.9, 4.82, 10.82], "O58": [1.22, 8.4, 8.51], "O59": [2.63, 2.28, 1.32], "O60": [0.47, 9.01, 6.15], "O61": [5.11, 2.75, 7.21], "O62": [5.61, 2.14, 0.77], "O63": [2.95, 10.68, 4.95], "O64": [8.56, 2.8, 5.08], "O65": [6.7, 4.52, 6.45], "O66": [4.15, 0.7, 2.89], "O67": [4.6, 5.9, 4.83], "O68": [1.1, 2.42, 3.57], "O69": [1.18, 7.02, 1.69], "O70": [2.02, 4.62, 0.33], "O71": [8.42, 10.05, 3.61], "O72": [3.07, 8.68, 6.64], "O73": [6.48, 3.74, 9.33], "O74": [4.26, 8.16, 9.1], "O75": [5.04, 10.22, 7.71], "O76": [9.79, 9.53, 1.17], "O77": [8.03, 0.95, 10.65], "O78": [5.19, 0.65, 5.5], "O79": [3.66, 5.06, 2.17], "O80": [6.91, 6.78, 0.01], "O81": [4.58, 10.53, 11.15], "O82": [8.78, 3.42, 7.53], "O83": [1.17, 5.21, 3.82], "O84": [10.11, 3.74, 10.13], "O85": [3.32, 2.5, 9.88], "O86": [9.06, 6.25, 7.04], "O87": [5.36, 1.34, 9.22], "O88": [10.69, 4.52, 6.23], "O89": [0.11, 0.19, 3.27], "O90": [10.96, 1.52, 0.46], "O91": [6.58, 1.87, 3.36], "O92": [1.4, 6.61, 6.29], "O93": [8.47, 5.59, 9.7], "O94": [8.94, 0.54, 5.42], "O95": [8.76, 8.59, 6.32], "O96": [2.52, 6.86, 10.29], "O97": [2.85, 9.69, 1.76], "O98": [2.57, 1.3, 7.43], "O99": [10.47, 8.35, 3.78], "O100": [6.9, 7.16, 8.23], "O101": [4.43, 3.36, 4.22], "O102": [6.62, 4.52, 2.99], "O103": [9.51, 8.24, 9.44], "O104": [2.5, 3.84, 6.05], "O105": [8.4, 7.4, 2.43], "O106": [5.84, 8.25, 6.37], "O107": [10.1, 0.73, 8.36], "O108": [1.08, 8.97, 11.05], "O109": [10.76, 3.94, 1.51], "O110": [9.09, 5.32, 3.73], "O111": [4.79, 8.92, 4.29], "Ti112": [3.54, 5.79, 11.49]}}, "gap_in_hse06_ev": 5.98, "gap_in_r2scan_ev": 4.72, "levels": [{"charges": "+1/0", "above_valence_edge_in_hse06_ev": 3.68, "below_conduction_edge_in_hse06_ev": 2.3, "above_valence_edge_in_r2scan_ev": 3.14}, {"charges": "0/−1", "above_valence_edge_in_hse06_ev": 5.72, "below_conduction_edge_in_hse06_ev": 0.26, "above_valence_edge_in_r2scan_ev": 4.3}], "vertical_levels": [{"from_charge": "+1", "to_charge": "0", "above_valence_edge_in_hse06_ev": 5.01, "below_conduction_edge_in_hse06_ev": 0.97}, {"from_charge": "0", "to_charge": "+1", "above_valence_edge_in_hse06_ev": 2.37, "below_conduction_edge_in_hse06_ev": 3.6}, {"from_charge": "−1", "to_charge": "0", "above_valence_edge_in_hse06_ev": 4.49, "below_conduction_edge_in_hse06_ev": 1.49}], "u_by_charge_in_hse06_ev": {"0": 2.04}, "states_in_hse06": [{"charge": "+1", "unpaired_electrons": 0, "lowest_of_the_charges_tried_at_fermi_levels": "below 3.68 eV", "formation_energy_in_r2scan_ev": -2.65, "correction_included_in_hse06_ev": 0.24, "bonds_of_the_added_Ti": "O at 1.79, O at 1.89, O at 1.93, O at 1.95, O at 1.98 Å", "unpaired_electrons_tried_in_either_method": [0], "starts": {"HSE06": 1, "r²SCAN": 6}, "largest_force_ev_per_angstrom": 0.014}, {"charge": "0", "unpaired_electrons": 1, "carriers": "on or beside the defect", "lowest_of_the_charges_tried_at_fermi_levels": "above 3.68 eV and below 5.72 eV", "formation_energy_in_r2scan_ev": 0.48, "bonds_of_the_added_Ti": "O at 1.86, O at 2.00, O at 2.03, O at 2.06, O at 2.07 Å", "atoms_with_most_spin": [{"atom": "Ti112", "spin": 0.9}], "unpaired_electrons_tried_in_either_method": [1], "starts": {"HSE06": 2, "r²SCAN": 8}, "largest_force_ev_per_angstrom": 0.024, "relaxed_positions_of_atoms_that_moved_over_0.15_angstrom": {"O79": [3.67, 4.91, 2.29], "O101": [4.53, 3.32, 4.35]}}, {"charge": "−1", "unpaired_electrons": 2, "carriers": "on or beside the defect", "lowest_of_the_charges_tried_at_fermi_levels": "above 5.72 eV", "formation_energy_in_r2scan_ev": 4.79, "correction_included_in_hse06_ev": 0.06, "bonds_of_the_added_Ti": "O at 2.01, O at 2.06, O at 2.08, O at 2.16, O at 2.22 Å", "atoms_with_most_spin": [{"atom": "Ti112", "spin": 1.64}], "other_minima": [{"uncorrected_energy_over_this_in_hse06_ev": -0.47, "unpaired_electrons": 2, "carriers": "some trapped elsewhere in the film"}, {"uncorrected_energy_over_this_in_hse06_ev": 0.62, "unpaired_electrons": 0}], "unpaired_electrons_tried_in_either_method": [0, 2], "starts": {"HSE06": 3, "r²SCAN": 12}, "largest_force_ev_per_angstrom": 0.043, "relaxed_positions_of_atoms_that_moved_over_0.15_angstrom": {"Al10": [4.95, 4.78, 3.48], "O48": [4.44, 7.77, 0.85], "O57": [5.05, 4.69, 10.86], "O70": [1.85, 4.5, 0.32], "O79": [3.65, 4.86, 2.39], "O96": [2.45, 7.02, 10.27], "O101": [4.58, 3.29, 4.43], "O109": [10.59, 3.99, 1.64]}}]}